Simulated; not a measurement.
{"material": "AlN with Mg on 4.17% of the cation sites and Hf on 4.17% of the cation sites, stress-free", "series": ["AlN with 2 Mg on cation sites and 2 X on cation sites, in a cell of 48 formula units, stress-free: the element X changes", "Wurtzites with 2 Mg on cation sites and 2 Hf on cation sites, in a cell of 48 formula units, stress-free: the host changes", "AlN with 2 X on cation sites and 2 Hf on cation sites, in a cell of 48 formula units, stress-free: the element X changes", "AlN with n Mg on cation sites and n Hf on cation sites, in a cell of 48 formula units, stress-free: the number n changes"], "method": "Plane-wave PAW DFT in our DFT code, with static nuclei, in a neutral periodic cell of 48 formula units, Al44Mg2Hf2N48. Structures were searched with the learned potential PET-MAD, which also proposed the steps, and relaxed on r²SCAN+rVV10's forces at the k-point (¼, ¼, ¼). Values in r²SCAN, PBEsol and LDA are each relaxed again in that functional, on its own lattice, and HSE06's are single points on the r²SCAN+rVV10 structures. Energies, gaps and charges are taken on four k-points that include Γ, after a search for lower electronic states, which also tries spin in the main method, and in the others if the gap is narrow. A gap is between the last filled and the first empty level there, a defect's included. The smooth cutoff is centred at 570 eV, or 510 eV in HSE06. The cell's size and c/a are free, and it keeps its hexagonal shape. The cations are in one fixed quasi-random arrangement. Coordinations are Hoppe's effective ones, with their weighted bond lengths. The dopants' and vacancies' sites aren't searched again in the reversed state, so it can differ in energy. Uniform reversal is a climbing elastic band on which the columns of atoms along c are held in step. The atoms are otherwise free. A barrier is its top over the starting state. That top wasn't tested for a second unstable direction, so a lower way may lie beside it. The polarisation is half the charge that a reversal moves along c, by Berry phases. Those phases, and the images' and the reversed state's energies, are at (¼, ¼, ¼). The steepest slope is the field along c at which the band's own path would run downhill throughout. Nothing is relaxed in a field, so it only estimates the intrinsic coercive field. Real films switch by nuclei and moving walls, at lower fields. The free path holds no atoms, and its barrier depends on the cell's size. It was searched with PET-MAD, on which its way between the saddles rests. The other methods have only the saddle that is highest in the main one.", "known_errors": ["The checks against measurements give mean differences, for r²SCAN+rVV10 unless another method is named. Our marks were set beforehand. A value's is in brackets, and changes between compositions or stresses have to be within 50% of their size, with 80% going the right way.", "The polarisation, against the remanent one of AlScN, AlBN, AlYN, AlGdN, GaScN and ZnMgO films: 7% off on 15 values (mark 10%); the changes are 37% off; 6 of 6 go the right way. This met our marks.", "The steepest slope of a uniform reversal's energy against its polarisation, in stress-free cells, against alloy films' coercive fields: 4.0 times as large on 9 values (mark 50%). This missed our marks. In clamped AlScN it's 6 times. Films switch by nuclei and moving walls.", "That slope's relative changes, against those of coercive fields: the changes are 39% off; 12 of 14 go the right way. This met our marks.", "Barriers have no measured values. Other dopants weren't checked, nor the effects of vacancies.", "VASP's r²SCAN+rVV10 differs by 1% on 6 barriers (of 228 meV per formula unit on average).", "In undoped crystals, on 24 barriers (of 409 meV per formula unit on average), the differences from the RPA are 3% for r²SCAN+rVV10, 4% for r²SCAN, 8% for PBEsol, 4% for LDA and 2% for HSE06.", "The free path is searched twice, the second time harder, and the lower sound one is kept. ", "Our DFT code warns that the Berry phases' mesh is coarse, but 2×2×4 k-points changed 7 polarisations by 0.2% at most.", "Another quasi-random arrangement of the dopants changed 12 uniform barriers by 4% on average, and 19 meV per formula unit at most."], "starting_state": {"r²SCAN+rVV10": {"a_A": 3.136, "c_A": 4.991, "c_over_a": 1.592, "mean_u": 0.3834, "least_and_most_buckling_of_a_column_A": [0.49, 0.61], "volume_per_cation_site_A3": 21.25, "by_element": {"Al": {"coordination": 4.0, "bond_A": 1.893, "bader_charge_e": 2.5}, "Mg": {"coordination": 4.0, "bond_A": 2.041, "bader_charge_e": 1.69}, "Hf": {"coordination": 4.0, "bond_A": 2.03, "bader_charge_e": 2.34}, "N": {"coordination": 3.9, "bond_A": 1.901, "bader_charge_e": -2.46}}}, "gap_eV": {"r²SCAN+rVV10": 4.45, "HSE06": 5.19}}, "uniform_reversal": {"by the layered hexagonal structure": {"motion": "Each buckled layer flattens, and buckles the other way.", "barrier_meV_per_formula_unit": {"r²SCAN+rVV10": 188.8, "r²SCAN": 197.5, "PBEsol": 158.3, "LDA": 156.6, "HSE06": 186.3}, "polarisation_uC_per_cm2": {"r²SCAN+rVV10": 130.5, "r²SCAN": 130.3, "PBEsol": 129.3, "LDA": 131.3}, "steepest_slope_as_a_field_there_and_back_MV_per_cm": {"r²SCAN+rVV10": [26.4, 26.1], "r²SCAN": [27.4, 26.9], "PBEsol": [22.9, 22.5], "LDA": [23.0, 22.7]}, "reversed_state's_energy_meV_per_formula_unit": {"r²SCAN+rVV10": 2.4, "r²SCAN": 2.4, "PBEsol": 2.5, "LDA": 2.5}, "r²SCAN+rVV10": {"anions'_mean_travel_against_the_cations_A": 1.163, "effective_charge_of_an_anion_over_that_travel_e": -2.98, "images": {"charge_switched_uC_per_cm2": [0.0, 8.5, 20.4, 38.1, 62.8, 94.8, 130.0, 166.6, 198.9, 223.6, 241.1, 252.4, 261.0], "energy_meV_per_formula_unit": [0.0, 15.4, 55.7, 113.8, 167.0, 187.8, 181.0, 188.9, 167.1, 112.5, 55.0, 17.3, 2.4], "largest_force_left_eV_per_A": 0.07}}, "top": {"r²SCAN+rVV10": {"a_A": 3.292, "c_A": 4.289, "c_over_a": 1.303, "mean_u": 0.5301, "least_and_most_buckling_of_a_column_A": [-0.14, -0.11], "volume_per_cation_site_A3": 20.13, "by_element": {"Al": {"coordination": 4.3, "bond_A": 1.929, "bader_charge_e": 2.52}, "Mg": {"coordination": 4.7, "bond_A": 2.068, "bader_charge_e": 1.71}, "Hf": {"coordination": 4.8, "bond_A": 2.07, "bader_charge_e": 2.36}, "N": {"coordination": 4.3, "bond_A": 1.938, "bader_charge_e": -2.48}}}, "gap_eV": {"r²SCAN+rVV10": 3.49, "HSE06": 4.28}}}}, "lowest_free_path_found": {"search": "PET-MAD relaxed 10 paths, towards 1 reversed state. The one that was kept, by its r²SCAN+rVV10 top, began as the route by the layered hexagonal structure, taken by single columns. It has 21 high summits in PET-MAD, of which r²SCAN+rVV10 refined 1.", "barrier_meV_per_formula_unit": {"r²SCAN+rVV10": 87.1, "r²SCAN": 83.4, "PBEsol": 85.0, "LDA": 88.3, "HSE06": 83.9}, "r²SCAN+rVV10": {"barrier_eV_per_cell": 4.18, "barrier_over_the_lowest_uniform_one": 0.46, "columns_at_the_top": {"under a fifth of the way": 7, "on their way": 1, "over four fifths of the way": 16}}, "top": {"r²SCAN+rVV10": {"a_A": 3.146, "c_A": 5.056, "c_over_a": 1.607, "mean_u": 0.5431, "least_and_most_buckling_of_a_column_A": [-0.64, 0.65], "volume_per_cation_site_A3": 21.66, "by_element": {"Al": {"coordination": 3.9, "bond_A": 1.887, "bader_charge_e": 2.5}, "Mg": {"coordination": 3.9, "bond_A": 2.039, "bader_charge_e": 1.7}, "Hf": {"coordination": 4.0, "bond_A": 2.028, "bader_charge_e": 2.34}, "N": {"coordination": 3.9, "bond_A": 1.896, "bader_charge_e": -2.46}}}, "gap_eV": {"r²SCAN+rVV10": 4.04, "HSE06": 4.75}}}, "changes": {"from": "AlN, stress-free", "the barrier to uniform reversal by the layered hexagonal structure, in meV per formula unit": {"r²SCAN+rVV10": -37.4, "r²SCAN": -37.3, "PBEsol": -36.2, "LDA": -37.5, "HSE06": -37.3, "methods_agree_on_the_sign": "yes"}, "the barrier on the lowest free path found, in meV per formula unit": {"r²SCAN+rVV10": -7.9, "r²SCAN": -8.0, "PBEsol": -7.5, "LDA": -7.7, "HSE06": -8.1, "methods_agree_on_the_sign": "yes"}, "the polarisation that reverses by the layered hexagonal structure, in μC/cm²": {"r²SCAN+rVV10": -4.5, "r²SCAN": -4.4, "PBEsol": -4.5, "LDA": -4.7, "methods_agree_on_the_sign": "yes"}}, "r²SCAN+rVV10_structure_at_the_top_by_the_layered_hexagonal_structure": {"cell_A": [[9.875, 0.0, 0.0], [0.0, 11.403, 0.0], [0.0, 0.0, 8.578]], "fractional_positions": {"Al": "0.0013 0.0003 0.9649; 0.1675 0.2476 0.9642; 0.9999 0.1671 0.2105; 0.1635 0.4153 0.2034; 0.9984 0.0011 0.4614; 0.1629 0.2485 0.4619; 0.0002 0.1662 0.7158; 0.1604 0.4143 0.7232; 0.9971 0.5003 0.9645; 0.1638 0.7539 0.9636; 0.0033 0.6665 0.2119; 0.1667 0.9185 0.2174; 0.9957 0.4992 0.4617; 0.1626 0.7527 0.4625; 0.0024 0.6649 0.7144; 0.1649 0.9183 0.7083; 0.3316 0.0009 0.9655; 0.4997 0.2451 0.9581; 0.3330 0.1672 0.2178; 0.5021 0.4102 0.2072; 0.5025 0.2462 0.4677; 0.3319 0.1649 0.7079; 0.3336 0.4999 0.9561; 0.4994 0.7547 0.9533; 0.3296 0.6696 0.2033; 0.4967 0.9213 0.2165; 0.4987 0.7561 0.4739; 0.3292 0.6719 0.7228; 0.5004 0.9219 0.7097; 0.6670 0.9993 0.9660; 0.8326 0.2482 0.9628; 0.6670 0.1659 0.2134; 0.8345 0.4115 0.2131; 0.6698 0.9992 0.4605; 0.8343 0.2474 0.4635; 0.6680 0.1630 0.7131; 0.8373 0.4144 0.7133; 0.6687 0.4975 0.9489; 0.8369 0.7527 0.9529; 0.8365 0.9200 0.2122; 0.6716 0.4953 0.4775; 0.8396 0.7538 0.4740; 0.6691 0.6683 0.7092; 0.8348 0.9204 0.7140", "Mg": "0.3317 0.0011 0.4628; 0.5028 0.4112 0.7214", "Hf": "0.3327 0.4993 0.4714; 0.6673 0.6664 0.2199", "N": "0.9998 0.0027 0.2259; 0.1642 0.2517 0.2257; 0.9994 0.1655 0.4796; 0.1535 0.4121 0.4814; 0.9999 0.0012 0.7311; 0.1655 0.2493 0.7312; 0.9994 0.1669 0.9774; 0.1654 0.4169 0.9760; 0.9987 0.5001 0.2251; 0.1663 0.7491 0.2258; 0.0012 0.6637 0.4796; 0.1542 0.9128 0.4757; 0.9986 0.4999 0.7319; 0.1637 0.7523 0.7311; 0.9985 0.6669 0.9773; 0.1647 0.9168 0.9817; 0.3318 0.0015 0.2200; 0.5013 0.2472 0.2291; 0.3309 0.1785 0.4759; 0.5101 0.4116 0.4747; 0.3309 0.9990 0.7348; 0.5011 0.2358 0.7282; 0.3325 0.1680 0.9815; 0.5015 0.4163 0.9801; 0.3322 0.5011 0.2227; 0.4891 0.7545 0.2321; 0.3318 0.6781 0.4835; 0.5109 0.9160 0.4788; 0.3223 0.5052 0.7311; 0.5008 0.7514 0.7257; 0.3340 0.6690 0.9734; 0.5007 0.9167 0.9791; 0.6682 0.9987 0.2250; 0.8344 0.2479 0.2285; 0.6698 0.1639 0.4766; 0.8358 0.4136 0.4779; 0.6692 0.9988 0.7322; 0.8332 0.2491 0.7285; 0.6681 0.1655 0.9804; 0.8324 0.4151 0.9793; 0.6683 0.4898 0.2338; 0.8451 0.7555 0.2343; 0.6679 0.6671 0.4811; 0.8345 0.9184 0.4790; 0.6791 0.5050 0.7241; 0.8359 0.7520 0.7231; 0.6679 0.6679 0.9726; 0.8346 0.9155 0.9782"}}, "run_times": ["one route's r²SCAN+rVV10 relaxations and elastic bands in our DFT code, with starts and steps from PET-MAD (96 atoms): 620 s on 8 vCPUs (AMD EPYC).", "a search for paths with PET-MAD, and its r²SCAN+rVV10 saddles in our DFT code, 2 runs (96 atoms): 2,282 to 6,483 s each on 16 vCPUs (AMD EPYC).", "r²SCAN+rVV10 single points in our DFT code, with a search for lower electronic states and Bader charges (96 atoms): 439 s on 16 vCPUs (AMD EPYC).", "the phases, bands and saddle relaxed again in r²SCAN, in our DFT code, with steps from PET-MAD (96 atoms): 519 s on 8 vCPUs (AMD EPYC).", "r²SCAN single points in our DFT code, with a search for lower electronic states (96 atoms): 121 s on 16 vCPUs (AMD EPYC).", "the phases, bands and saddle relaxed again in PBEsol, in our DFT code, with steps from PET-MAD (96 atoms): 296 s on 8 vCPUs (AMD EPYC).", "PBEsol single points in our DFT code, with a search for lower electronic states (96 atoms): 41 s on 16 vCPUs (AMD EPYC).", "the phases, bands and saddle relaxed again in LDA, in our DFT code, with steps from PET-MAD (96 atoms): 385 s on 8 vCPUs (AMD EPYC).", "LDA single points in our DFT code, with a search for lower electronic states (96 atoms): 38 s on 16 vCPUs (AMD EPYC).", "HSE06 single points in our DFT code, with a search for lower electronic states (96 atoms): 30 s on one H200.", "r²SCAN+rVV10 single points in our DFT code, with a search for lower electronic states and Berry phases (96 atoms): 221 s on 16 vCPUs (AMD EPYC).", "r²SCAN single points in our DFT code, with a search for lower electronic states and Berry phases (96 atoms): 165 s on 16 vCPUs (AMD EPYC).", "PBEsol single points in our DFT code, with a search for lower electronic states and Berry phases (96 atoms): 76 s on 16 vCPUs (AMD EPYC).", "LDA single points in our DFT code, with a search for lower electronic states and Berry phases (96 atoms): 72 s on 16 vCPUs (AMD EPYC)."]}